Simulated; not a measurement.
{"formula": "Ac3ScP2N6", "space_group": "P-3m1", "property": "band gap", "method": {"name": "HSE06, without phonons or spin–orbit coupling, but for the values that name the coupling", "program": "dft", "known_error": "In our tests on 150 semiconductors to which it gave 1 to 4 eV, HSE06 missed the measured gap by 0.3 eV on average, and was up to about 1 eV too narrow in ionic ones."}, "notes": ["HSE06's band edges were sought on its k-mesh, at points where the ground state's bands lie at or near their edges, and where its own levels pointed to a narrower gap. So a place that symmetry doesn't fix is usually taken from those bands, and is only rough.", "The change that spin–orbit coupling makes to the gap is from HSE06 made self-consistent with it.", "Coordinates of k are in the reciprocal axes of the conventional cell."], "values": {"band_gap_eV": 1.89, "gap_type": "indirect", "valence_top_at": "near k = (0, 0, 0.41)", "conduction_bottom_at": "K", "least_direct_gap_eV": 2.06, "least_direct_gap_at": "near k = (0, 0.03, 0.44)", "band_gap_with_spin_orbit_eV": 1.88, "least_direct_gap_with_spin_orbit_eV": 2.05}, "structure": {"cell": {"a": 5.697, "c": 6.718}, "sites": [["Sc", "1a", 0, 0, 0], ["Ac", "1b", 0, 0, 0.5], ["Ac", "2d", "1/3", "2/3", 0.1568], ["P", "2d", "1/3", "2/3", 0.699], ["N", "6i", 0.1776, 0.8224, 0.8015]], "relaxed_in": "r²SCAN", "starting_structure": "a calculated one from the Alexandria database"}, "ground_state": {"method": "r²SCAN", "program": "dft", "energy_above_hull_meV_per_atom": 0, "band_gap_eV": 1.36, "band_gap_with_spin_orbit_eV": 1.36, "magnetic_order": "none"}, "run_times": {"this_property": ["HSE06 single point with band energies, 2 runs (12 atoms): 25 s (18 k-points, bands at 2 k-points) and 69 s (100 k-points, bands at 7 k-points) on 16 vCPUs (Intel Xeon).", "HSE06+SOC single point with band energies (12 atoms, 18 k-points, bands at 2 k-points): 5.1 min on 32 vCPUs (Intel Xeon).", "Together these used 3.1 vCPU-hours."]}}